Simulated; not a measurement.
{"formula": "CoPt", "space_group": "P4/mmm", "property": "dilute substitutional solute", "of": {"solute": "Sn"}, "method": {"name": "r²SCAN supercell, relaxed in a fixed cell and corrected for its strain", "program": "dft", "known_error": "In pure non-magnetic metals, plain r²SCAN missed 22 measured heats of solution by 0.13 eV on average and up to 0.5, 32 changes of volume by 0.6 Å³ and up to 3.8, with transition metals' the worst, and 18 bindings with a vacancy by 0.07 eV and up to 0.2, and all three heats at saturation were 0.3 to 0.7 eV too high; no compound was checked; no magnet was checked in this functional."}, "notes": ["One atom of Sn took the place of one of Co or Pt in a ferromagnetic supercell of 64 atoms that repeats every 10.6 Å, and the atoms were relaxed in the fixed cell. Each of two unlike sites was calculated.", "No site between the atoms was calculated. Each relaxation kept its starting symmetry, so a lower form with less would have been missed. Zero-point motion and the entropy of vibrations are left out.", "The values leave out spin–orbit coupling.", "The remaining notes are on the crystal's structure and ground state.", "r²SCAN puts the magnetic metals Cr, Fe and Co too low in energy beside many of their compounds, so one that has been made can seem unstable, most of all where that element is among its competing phases.", "r²SCAN can give a metal moments that are too large, or that the real one lacks, and can choose the wrong order."], "caution": "Some of these results are doubtful; see the notes after them.", "structure": {"cell": {"a": 2.675, "c": 3.732}, "sites": [["Co", "1a", 0, 0, 0], ["Pt", "1d", 0.5, 0.5, 0.5]], "relaxed_in": "r²SCAN", "starting_structure": "a measured one from the Crystallography Open Database"}, "values": {"replaces": "Co", "heat_of_solution_from_its_element_eV": -0.44, "chemical_potential_of_the_replaced_atom_for_that_heat_from_its_element_eV": -0.1, "heat_of_solution_at_saturation_eV": 0.59, "change_of_volume_Å3_per_solute_atom": 9.8}, "ground_state": {"method": "r²SCAN", "program": "dft", "energy_above_hull_meV_per_atom": 2, "magnetic_order": "ferromagnetic"}, "notes_on_the_results": {"notes": ["Its heat of solution on Co is −0.44 eV, counted from grey Sn (space group Fd-3m), so dissolving it gives off heat. That is for the growth of the host that favours the solute most, with a chemical potential, counted from the element at 0 K, of −0.10 eV for Co, in equilibrium with solid CoPt₂ from Alexandria. It would be 0.32 eV on Pt, in the growth that favours each. At saturation the heat on Co is 0.59 eV, with chemical potentials, counted from the elements at 0 K, of −1.03 eV for Sn and −0.10 eV for Co, in equilibrium with solid PtSn from the Materials Project. The higher that is, the less dissolves. r²SCAN puts grey tin about 0.1 eV too low beside the metal, which raises a heat that is counted from it.", "Relaxing moves the nearest atoms: 8 Pt by 0.05 Å outwards on average; 4 Co by 0.13 Å outwards on average. By the cell's stress and the host's bulk modulus, each atom of Sn would swell the crystal by 9.8 Å³, or 73% of a mean atom's volume. For the fixed cell's strain, 0.05 eV has been taken off its energy there. For so large a misfit, larger cells changed the heats by up to 0.2 eV in our tests. The Sn has next to no moment. It changes the crystal's net moment by −3.02 μB."]}, "run_times": {"this_property": ["Choice of a supercell: 5 s on 16 vCPUs (Intel Xeon).", "r²SCAN single point, 3 runs (2 atoms, 6,144 k-points, spin-polarised): 11 to 41 s each on 4 vCPUs, summing to 93 s.", "r²SCAN single point, 2 runs (64 atoms, 192 k-points, spin-polarised): 6.3 to 8.3 min each on 16 vCPUs (AMD EPYC).", "r²SCAN relaxation in a fixed cell, 4 runs (64 atoms, 16 k-points, spin-polarised): from 78 s (5 steps) to 2.2 min (6 steps) on 16 vCPUs (AMD EPYC), summing to 6.8 min.", "Together these used 5.8 vCPU-hours.", "Its runs, timed or not, include those on the perfect crystal, but not any shared ones behind its elements' energies and its competing phases."]}}